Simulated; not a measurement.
{"formula": "CsFeInH6", "space_group": "P312", "property": "Bader charges", "method": {"name": "r²SCAN, with Bader's analysis of the density", "program": "our DFT code", "known_error": "In our tests on over 100 crystals, our DFT code's and VASP's mean charges of an element differed by 0.01 e in the median, and by about 0.3 e at most, in perchlorates, where our DFT code's match a calculation with all the electrons."}, "notes": ["A Bader charge is not an oxidation state: in a salt it's usually smaller, and in an alloy it also counts how the atoms share the space.", "Our own script averages the atoms' charges, and gives any maximum of the density on a bond between two like atoms of a non-metal or metalloid to those atoms.", "The remaining notes are on the crystal's structure and ground state.", "The gap in r²SCAN is typically 20 to 30% too narrow, by our tests.", "r²SCAN puts the magnetic metals Cr, Fe and Co too low in energy beside many of their compounds, so this crystal's energy above the hull may be too high."], "values": {"mean_charges_e": {"Cs": 0.82, "Fe": 0.43, "In": 1.18, "H": -0.41}, "mean_basin_volumes_Å3": {"Cs": 39.9, "Fe": 11.1, "In": 18.2, "H": 8.2}}, "structure": {"cell": {"a": 4.571, "c": 6.612}, "sites": [["Cs", "1a", 0, 0, 0], ["Fe", "1d", "1/3", "2/3", 0.5], ["In", "1f", "2/3", "1/3", 0.5], ["H", "6l", 0.0875, 0.3872, 0.3482]], "relaxed_in": "r²SCAN", "starting_structure": "a calculated one from the Alexandria database"}, "ground_state": {"method": "r²SCAN", "program": "our DFT code", "energy_above_hull_meV_per_atom": 45, "magnetic_order": "none"}, "run_times": {"this_property": ["Our DFT code, r²SCAN single point with Bader charges (9 atoms, 384 k-points): 23 s on 4 vCPUs (Intel Xeon)."]}}